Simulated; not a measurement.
{"material": "amorphous Si₆₀Al₃₄Na₆ oxide", "family": "silicate glasses and oxynitrides", "design": {"base": "Si", "second": "Na", "second_percent": 6, "third": "Al", "third_percent": 34, "fourth": null, "fourth_percent": 0, "nitrogen": 0}, "nominal_atomic_percent": {"Al": 12.41, "Na": 2.19, "O": 63.5, "Si": 21.9}, "method": "One cell of this glass, which learned potentials quenched from the melt and DFT then relaxed. One cell's values scatter about the glass's. Springs kept the hot anions from pairing. So fast a quench leaves more disorder than a real glass has, and the composition may really crystallise or unmix. VASP then calculated the cells in r²SCAN+rVV10 at one k-point, without spin. A cell counts as relaxed if no force is over 0.15 eV/Å. A learned potential proposes how the ions follow a strain or a field, and directions in which it slides are pinned. That can leave one cell's modulus a fifth too high. The moduli are Voigt's averages, an upper bound. Neighbours are counted within 1.32 times the cation's usual distance to its three nearest anions, and their means are over the cations. The mean bond length averages each kind of bond's median. The formation energy is from the elements' crystals and molecules, whose runs had their own cutoff and k-meshes, with no correction. The electrons' responses are plain r²SCAN's. The spectrum is of independent electrons on a finer mesh, with the empty bands raised by HSE06's shift. Tauc's line is fitted where α is 30,000 to 200,000 per cm, and no gap is given where it ends well below the cells' lowest transitions. The index is at 633 nm, from ε∞ in a finite field, with that spectrum's dispersion.", "check_against_measurements": {"summary": "Against measurements on dense films and bulk glasses of oxides and oxynitrides, this method's mean error, and its root-mean-square error in a change, were: density 1% low and 5% (45 cases); Young's modulus 18% low and 21% (29 cases); index 1% high and 3% (34 cases); dielectric constant κ 3% low and 37% (76 cases); Tauc gap 13% low and 23% (31 cases, and 1 with no value). Over amorphous materials of all sorts, they were 1% high and 2% for 50 bond lengths, and 1% high and 13% for 53 coordination numbers. No formation energy or thermal conductivity was compared.", "properties": {"density": {"bar": "met", "least_change_taken_as_resolved": "12%"}, "Young's modulus": {"bar": "missed, with an error in a change of 21% (23% among films), against a bar of 11% and 64% for predicting no change", "least_change_taken_as_resolved": "26%"}, "refractive index": {"bar": "missed, with an error in a change of 4.1% among films, against a bar of 3.5% and 19% for predicting no change", "least_change_taken_as_resolved": "7%"}, "dielectric constant κ": {"bar": "missed, with an error in a change of 37% (45% among films), against a bar of 15% and 90% for predicting no change", "least_change_taken_as_resolved": "57%"}, "Tauc gap": {"bar": "missed, with an error in a change of 23%, against a bar of 9% and 39% for predicting no change", "least_change_taken_as_resolved": "26%"}, "mean bond length": {"bar": "missed, with an error in a change of 2.7% among films, against a bar of 2% and 22% for predicting no change", "least_change_taken_as_resolved": "4%"}, "mean coordination number": {"bar": "missed, with an error in a change of 13% (15% among films), against a bar of 10% and 69% for predicting no change", "least_change_taken_as_resolved": "17%"}}}, "atoms_in_the_cell": {"Al": 12, "Na": 2, "O": 63, "Si": 22}, "density_g_per_cm3": 2.451, "youngs_modulus_gpa": 71.875, "mean_coordination": 4.25, "mean_bond_length_angstrom": 1.762, "formation_energy_ev_per_atom": -3.01, "bulk_modulus_gpa": 48.138, "shear_modulus_gpa": 28.723, "failures": [], "structure_from_the_learned_potential": {"cubic_cell_side_angstrom": 11.083, "positions_angstrom": {"Al": [[4.037, 4.671, 5.046], [8.319, 10.617, 8.243], [7.433, 3.821, 4.025], [2.261, 10.356, 9.844], [10.13, 9.716, 10.496], [7.753, 2.115, 8.818], [7.66, 9.059, 5.447], [8.586, 5.099, 1.895], [4.568, 6.584, 8.739], [8.438, 6.97, 10.721], [7.404, 7.609, 7.715], [9.698, 10.367, 3.796]], "Na": [[0.333, 0.489, 7.722], [1.582, 6.549, 4.549]], "O": [[2.403, 2.387, 2.118], [7.508, 9.37, 7.354], [4.843, 8.675, 1.31], [0.895, 9.258, 10.551], [7.876, 1.635, 0.824], [6.875, 4.782, 2.28], [4.132, 1.478, 3.844], [3.881, 0.09, 1.68], [7.526, 0.482, 9.587], [8.219, 1.128, 7.347], [4.121, 2.439, 9.901], [8.846, 10.289, 0.387], [8.744, 5.2, 0.044], [8.25, 10.814, 5.207], [8.332, 7.372, 6.199], [8.102, 6.964, 9.07], [1.652, 8.166, 6.328], [4.107, 8.864, 6.576], [5.733, 7.057, 7.376], [8.21, 2.62, 5.166], [1.831, 0.963, 10.132], [2.4, 1.974, 7.897], [10.269, 6.847, 4.533], [1.51, 1.841, 5.379], [9.164, 0.689, 2.886], [6.323, 2.949, 8.55], [6.112, 1.16, 5.543], [2.187, 4.79, 1.238], [5.559, 3.655, 4.653], [6.11, 8.384, 5.078], [3.834, 10.081, 10.421], [2.938, 6.988, 8.318], [9.358, 6.645, 2.168], [2.417, 10.57, 5.619], [4.584, 4.888, 8.937], [4.545, 3.674, 1.948], [9.044, 2.916, 9.611], [3.068, 3.871, 6.238], [8.596, 8.794, 3.934], [6.04, 3.979, 10.937], [4.247, 6.391, 5.338], [6.177, 10.729, 0.555], [1.897, 3.737, 9.855], [8.856, 3.419, 2.603], [10.01, 7.896, 10.74], [10.676, 9.036, 2.838], [10.917, 10.887, 4.988], [1.814, 0.228, 3.264], [2.889, 4.636, 3.707], [8.065, 5.381, 4.433], [10.431, 4.989, 8.947], [0.437, 3.331, 7.101], [7.159, 7.452, 0.672], [1.148, 6.324, 10.705], [5.196, 7.536, 10.008], [0.399, 7.641, 8.577], [9.603, 5.075, 6.488], [0.972, 5.775, 6.906], [4.931, 6.091, 1.1], [6.76, 2.084, 3.14], [9.885, 10.317, 8.89], [2.159, 10.018, 8.139], [10.92, 4.04, 0.218]], "Si": [[2.625, 9.445, 6.717], [3.074, 1.026, 2.672], [5.555, 7.468, 0.479], [2.562, 2.265, 9.502], [0.456, 7.658, 10.172], [9.744, 7.795, 3.245], [9.725, 4.215, 10.201], [7.752, 1.201, 5.743], [1.324, 0.33, 4.796], [1.933, 2.826, 6.594], [8.28, 1.886, 2.371], [2.982, 3.888, 2.298], [5.017, 7.662, 5.972], [5.55, 2.02, 4.295], [5.246, 3.589, 9.547], [5.616, 4.649, 1.259], [7.609, 0.187, 0.134], [10.881, 4.772, 7.4], [9.064, 6.141, 5.414], [4.661, 10.16, 0.691], [1.296, 4.707, 11.003], [1.557, 7.122, 7.572]]}}, "structure_relaxed_by_dft": {"cubic_cell_side_angstrom": 11.058, "positions_angstrom": {"Al": [[4.032, 4.667, 5.043], [8.311, 10.591, 8.226], [7.411, 3.817, 4.009], [2.246, 10.331, 9.837], [10.11, 9.691, 10.491], [7.741, 2.106, 8.79], [7.648, 9.038, 5.425], [8.581, 5.082, 1.906], [4.554, 6.585, 8.72], [8.408, 6.942, 10.707], [7.389, 7.588, 7.694], [9.673, 10.34, 3.787]], "Na": [[0.344, 0.507, 7.732], [1.623, 6.564, 4.496]], "O": [[2.376, 2.374, 2.128], [7.501, 9.346, 7.335], [4.826, 8.658, 1.343], [0.89, 9.231, 10.537], [7.849, 1.638, 0.819], [6.867, 4.747, 2.273], [4.112, 1.473, 3.856], [3.873, 0.101, 1.684], [7.508, 0.48, 9.56], [8.218, 1.121, 7.328], [4.122, 2.432, 9.868], [8.817, 10.256, 0.396], [8.726, 5.18, 0.053], [8.227, 10.787, 5.178], [8.308, 7.351, 6.178], [8.046, 6.929, 9.062], [1.645, 8.161, 6.297], [4.1, 8.875, 6.543], [5.709, 7.065, 7.361], [8.198, 2.621, 5.149], [1.815, 0.963, 10.109], [2.402, 1.948, 7.863], [10.268, 6.838, 4.524], [1.483, 1.867, 5.339], [9.15, 0.684, 2.874], [6.323, 2.957, 8.503], [6.102, 1.161, 5.549], [2.195, 4.767, 1.222], [5.548, 3.656, 4.646], [6.097, 8.371, 5.043], [3.819, 10.05, 10.409], [2.927, 6.984, 8.292], [9.363, 6.625, 2.151], [2.397, 10.594, 5.647], [4.572, 4.888, 8.901], [4.538, 3.631, 1.927], [9.037, 2.889, 9.589], [3.068, 3.86, 6.229], [8.587, 8.764, 3.919], [6.037, 3.981, 10.895], [4.224, 6.387, 5.328], [6.159, 10.698, 0.551], [1.896, 3.728, 9.805], [8.852, 3.408, 2.596], [9.974, 7.87, 10.703], [10.666, 9.031, 2.818], [10.872, 10.859, 4.996], [1.8, 0.203, 3.268], [2.899, 4.625, 3.697], [8.065, 5.375, 4.393], [10.401, 4.985, 8.931], [0.433, 3.315, 7.105], [7.139, 7.429, 0.694], [1.149, 6.303, 10.669], [5.162, 7.52, 10.014], [0.382, 7.624, 8.544], [9.57, 5.056, 6.473], [0.967, 5.763, 6.88], [4.912, 6.066, 1.128], [6.744, 2.079, 3.135], [9.872, 10.298, 8.885], [2.146, 9.977, 8.143], [10.903, 4.016, 0.22]], "Si": [[2.614, 9.439, 6.71], [3.054, 1.017, 2.683], [5.532, 7.446, 0.511], [2.56, 2.254, 9.468], [0.448, 7.634, 10.141], [9.743, 7.779, 3.226], [9.704, 4.197, 10.183], [7.747, 1.201, 5.729], [1.299, 0.342, 4.794], [1.926, 2.818, 6.575], [8.266, 1.882, 2.365], [2.978, 3.869, 2.292], [5.001, 7.663, 5.948], [5.535, 2.016, 4.297], [5.241, 3.587, 9.507], [5.606, 4.622, 1.255], [7.587, 0.188, 0.133], [10.851, 4.76, 7.384], [9.053, 6.128, 5.392], [4.646, 10.138, 0.704], [1.3, 4.687, 10.967], [1.546, 7.113, 7.54]]}}, "run_times": ["melt and quench on the learned potential PET-MAD-S 1.6 (with VASP's single points, to correct its pressure), 6 runs (96 to 103 atoms): 2,847 to 5,364 s each on 4 vCPUs (AMD EPYC, Intel Xeon).", "r²SCAN+rVV10 relaxation in VASP, 6 runs (96 to 103 atoms): 408 to 858 s each on 16 vCPUs (AMD EPYC, Intel Xeon).", "r²SCAN response to a field in VASP, 4 runs (96 to 99 atoms): 804 to 1,658 s each on 16 vCPUs (AMD EPYC, Intel Xeon).", "r²SCAN+rVV10 force constants in VASP, 4 runs (96 to 99 atoms): 653 to 2,491 s each on 16 vCPUs (AMD EPYC, Intel Xeon).", "r²SCAN+rVV10 elastic constants in VASP, 6 runs (96 to 103 atoms): 1,781 to 2,456 s each on 16 vCPUs (AMD EPYC).", "HSE06 levels in VASP, 4 runs (96 to 99 atoms): 117 to 252 s each on 16 vCPUs (AMD EPYC, Intel Xeon).", "r²SCAN optical spectrum in VASP, 4 runs (96 to 99 atoms): 445 to 656 s each on 16 vCPUs (AMD EPYC, Intel Xeon).", "r²SCAN response to a field in VASP (again, by damped steps, as the Born charges had missed their sum rule), 2 runs (96 atoms): 698 to 1,659 s each on 16 vCPUs (Intel Xeon)."]}